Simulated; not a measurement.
{"formula": "SrYAgSn", "space_group": "F-43m", "property": "orbital make-up of the electronic states", "method": {"name": "r²SCAN, with Löwdin's projections of the states", "program": "our DFT code", "known_error": "In our tests on 61 crystals, our DFT code and VASP agreed within 0.05 eV on a centre and 1 point on a share nine times in ten, but another choice of orbitals often changes a share by 10 to 60% of itself, and typically moves a centre by 0.1 eV, or by 0.3 for an early metal's d and 0.7 for a metal's p."}, "notes": ["Our DFT code projects the states on free atoms' orbitals, made orthogonal by Löwdin's method, and our own script averages over energy, so counts and shares are approximate.", "A shell's centre is the mean energy of the middle 80% of its filled states, over all its element's atoms, and its marks are the means around their 10% and 90% points. Its count includes its share of the bonds, so a formally empty shell has one too.", "Energies are from the Fermi level, and states are counted down to −12 eV, or −17 for Y 4d, Sn 5s and Sn 5p. A shell may have gaps between its marks, so its centre is a mean and needn't be a level. Weight in a distant band can pull a mark far out, and the centre too.", "Densities of states are of both spins, and are converged to about 5%, except beside narrow peaks and in dips. Those at the Fermi level are averaged over about 0.1 eV, so beside a steep edge they take in its tail.", "The rest of the states lies in shells that aren't named, such as most elements' outer s, or in no orbital, as between the atoms. Most metals' empty p shells aren't projected on, so their neighbours' counts and shares take in part of that weight.", "The empty d shell of Sr is projected on for the shares, and not for the counts.", "The d shells of Sr and Y are wide enough to take in part of the neighbours' states, so their weight in the filled states and at the Fermi level can be too high.", "These states are calculated without spin–orbit coupling, which would split Sn 5p."], "structure": {"cell": {"a": 7.639}, "sites": [["Sr", "4a", 0, 0, 0], ["Y", "4b", 0.5, 0.5, 0.5], ["Ag", "4c", 0.25, 0.25, 0.25], ["Sn", "4d", 0.75, 0.75, 0.75]], "relaxed_in": "r²SCAN", "starting_structure": "a calculated one from the Alexandria database"}, "values": {"filled_shells": {"Y 4d": {"electrons_per_atom": 2.0, "centre_eV": -2.25, "lower_mark_eV": -5.8, "upper_mark_eV": -0.6}, "Ag 4d": {"electrons_per_atom": 9.9, "centre_eV": -5.21, "lower_mark_eV": -5.3, "upper_mark_eV": -5.0}, "Sn 5s": {"electrons_per_atom": 1.5, "centre_eV": -7.69, "lower_mark_eV": -8.1, "upper_mark_eV": -5.4}, "Sn 5p": {"electrons_per_atom": 3.6, "centre_eV": -2.21, "lower_mark_eV": -4.2, "upper_mark_eV": -1.2}}, "states_at_the_fermi_level_per_eV_per_atom": 0.39, "mean_states_per_eV_per_atom_in_ranges_from_the_fermi_level": {"−1.5 to 0 eV": 0.33, "−0.3 to 0 eV": 0.19, "0 to 0.3 eV": 0.71, "0 to 1.5 eV": 1.01}, "shares_at_the_fermi_level_percent": {"Y 4d": 48, "Sr 4d": 31, "Sn 5p": 6, "Ag 4d": 1, "Sn 5s": 1, "the rest": 13}, "states_at_the_fermi_level_per_eV_per_atom_of_its_element": {"Sr 4d": 0.49, "Y 4d": 0.76, "Ag 4d": 0.02, "Sn 5s": 0.014, "Sn 5p": 0.089}}, "ground_state": {"method": "r²SCAN", "program": "our DFT code", "energy_above_hull_meV_per_atom": 117, "magnetic_order": "none"}, "notes_on_the_results": {"notes": ["Within 1.5 eV of the Fermi level the density of states, per eV and atom and averaged over about 0.1 eV, is highest (1.56) at the upper end of that range. Within 1.5 eV of the Fermi level it is lowest (0.17) at −0.40 eV."]}, "run_times": {"this_property": ["Our DFT code, r²SCAN single point with density of states, 2 runs (4 atoms, 8×8×8 k-mesh, 15×15×15 k-mesh for the density of states): 12 to 13 s each on 4 vCPUs (AMD EPYC).", "Of these, the runs added for the analysis of the shells (methods run: r²SCAN) used 48 vCPU-seconds.", "Of these, the runs added for the analysis of the Fermi level (methods run: r²SCAN) used 52 vCPU-seconds.", "A calculation may also rest on runs that weren't added for it."]}}